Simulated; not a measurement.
{"formula": "Cs3MnCl7", "space_group": "P4/mbm", "property": "Bader charges", "method": {"name": "r²SCAN+U+rVV10 (U = 1.7 eV on Mn), with Bader's analysis of the density", "program": "our DFT code", "known_error": "In our tests on over 100 crystals, our DFT code's and VASP's mean charges of an element differed by 0.01 e in the median, and by about 0.3 e at most, in perchlorates, where our DFT code's match a calculation with all the electrons."}, "notes": ["Sites are numbered by element in the order of the structure's list, and are given only where an element's atoms differ by 0.05 e or more.", "A Bader charge is not an oxidation state: in a salt it's usually smaller, and in an alloy it also counts how the atoms share the space.", "Our own script averages the atoms' charges, and gives any maximum of the density on a bond between two like atoms of a non-metal or metalloid to those atoms.", "The remaining notes are on the crystal's structure and ground state.", "In our tests on five chlorides and bromides, the gap in r²SCAN with a U was up to 1.5 eV too narrow.", "r²SCAN+U+rVV10 can choose the wrong magnetic order, or give one to a crystal that really has none."], "caution": "The crystal's structure or ground state is in some doubt; see the notes after the results.", "structure": {"cell": {"a": 9.756, "c": 7.131}, "sites": [["Cs", "2a", 0, 0, 0], ["Cs", "4h", 0.1792, 0.6792, 0.5], ["Mn", "2d", 0, 0.5, 0], ["Cl", "2b", 0, 0, 0.5], ["Cl", "4g", 0.1655, 0.6655, 0], ["Cl", "8k", 0.3829, 0.8829, 0.2272]], "relaxed_in": "r²SCAN+U+rVV10 (U = 1.7 eV on Mn)", "starting_structure": "a calculated one from the Alexandria database"}, "values": {"mean_charges_e": {"Cs": 0.88, "Mn": 1.67, "Cl": -0.61}, "charges_of_unlike_sites_e": {"Cl1": -0.85, "Cl2": -0.57, "Cl3": -0.58}, "mean_basin_volumes_Å3": {"Cs": 37.6, "Mn": 8.3, "Cl": 31.2}}, "ground_state": {"method": "r²SCAN+U+rVV10", "program": "our DFT code", "energy_above_hull_meV_per_atom": 30, "magnetic_order": "ferromagnetic", "kind_of_order_is_decided_in_this_method": false}, "notes_on_the_results": {"notes": ["The remaining notes are on the crystal's structure and ground state.", "The magnetic order is undecided, since the lowest states are too close to rank with confidence.", "The gap depends on the order: in r²SCAN+U+rVV10 and on the same k-points, another state, with opposed spins and no net moment, has a gap that is 0.08 eV wider."]}, "run_times": {"this_property": ["Our DFT code, r²SCAN+U+rVV10 single point with Bader charges (22 atoms, 72 k-points, spin-polarised): 66 s on 16 vCPUs (Intel Xeon)."]}}